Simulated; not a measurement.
{"formula": "Ca3SiO4Br2", "space_group": "P-1", "property": "electronic permittivity and Born charges", "method": {"name": "HSE06 perturbation theory, with the ions held, on the structure from r²SCAN", "program": "dft", "known_error": "In our tests of HSE06 on 19 crystals without moments, the electronic permittivity was typically 2% from the measured one, and at worst 35% too low."}, "notes": ["The indices and the reflectance, at normal incidence, hold well below the gap and above the vibrations, and the polarisability is by Clausius and Mossotti's relation. A single permittivity is a mean over directions, and the single index and the reflectance follow from the mean electronic permittivity. The principal indices are listed lowest first, and the birefringence is their spread.", "Tensors have x along a and y in the plane of a and b, and a Born tensor is that of the atom at its site's listed position, with a row for each direction of the field. An element's sites are numbered in the structure's order.", "The structure's stability wasn't tested in HSE06.", "The remaining notes are on the crystal's structure and ground state.", "The gap in r²SCAN is typically 20 to 30% too narrow, by our tests."], "caution": "Some of these results are doubtful; see the notes after them.", "structure": {"cell": {"a": 5.962, "b": 7.598, "c": 8.407, "alpha": 103.02, "beta": 104.9, "gamma": 90.15}, "sites": [["Ca", "2i", 0.1231, 0.26, 0.0298], ["Ca", "2i", 0.3172, 0.9232, 0.7003], ["Ca", "2i", 0.321, 0.4252, 0.6988], ["Si", "2i", 0.3782, 0.746, 0.9876], ["O", "2i", 0.2145, 0.9142, 0.9665], ["O", "2i", 0.2169, 0.566, 0.9684], ["O", "2i", 0.3991, 0.2108, 0.8447], ["O", "2i", 0.4902, 0.7053, 0.8231], ["Br", "2i", 0.2055, 0.6011, 0.3963], ["Br", "2i", 0.2116, 0.0971, 0.3994]], "relaxed_in": "r²SCAN", "starting_structure": "a calculated one from the Materials Cloud three-dimensional crystals database, as copied in the data set Massive Atomic Diversity"}, "values": {"electronic_permittivity": 3.05, "refractive_index": 1.75, "principal_refractive_indices": [1.733, 1.748, 1.759], "birefringence": 0.027, "reflectance_below_the_gap": 0.074, "electronic_polarisability_Å3_per_formula_unit": 17.3, "electronic_permittivity_tensor": [[3.09, 0, 0.01], [0, 3.05, 0], [0.01, 0, 3.0]], "born_charges_e": [{"site": "Ca1", "mean": 2.52, "tensor": [[2.86, 0.01, 0.01], [0, 2.48, 0], [-0.04, 0, 2.22]]}, {"site": "Ca2", "mean": 2.41, "tensor": [[2.27, 0.02, 0.02], [-0.01, 2.48, -0.06], [0.01, -0.02, 2.48]]}, {"site": "Ca3", "mean": 2.4, "tensor": [[2.28, -0.02, 0.02], [0.01, 2.45, 0.05], [0.01, 0.01, 2.46]]}, {"site": "Si", "mean": 2.88, "tensor": [[2.86, 0.01, 0.12], [0, 2.86, 0], [0.21, -0.01, 2.91]]}, {"site": "O1", "mean": -1.89, "tensor": [[-1.9, 0.21, 0.02], [0.25, -2.1, 0.11], [0.03, 0.06, -1.67]]}, {"site": "O2", "mean": -1.9, "tensor": [[-1.9, -0.23, 0.03], [-0.26, -2.12, -0.09], [0.03, -0.03, -1.67]]}, {"site": "O3", "mean": -2.04, "tensor": [[-1.74, 0, -0.34], [0, -1.99, -0.01], [-0.47, -0.01, -2.38]]}, {"site": "O4", "mean": -2.01, "tensor": [[-1.99, 0.01, 0.17], [0.01, -1.89, 0], [0.23, 0.01, -2.16]]}, {"site": "Br1", "mean": -1.18, "tensor": [[-1.38, 0, 0], [-0.01, -1.07, -0.05], [0, -0.03, -1.09]]}, {"site": "Br2", "mean": -1.18, "tensor": [[-1.37, 0, -0.03], [0.01, -1.09, 0.05], [-0.02, 0.03, -1.08]]}]}, "ground_state": {"method": "r²SCAN", "program": "dft", "energy_above_hull_meV_per_atom": 17, "magnetic_order": "none"}, "notes_on_the_results": {"notes": ["Those differ slightly, which adds to the error of any difference between the runs, and can by itself fail a check.", "The field's k-mesh was a little too coarse. So HSE06's response is corrected by two thirds of the change that r²SCAN shows from that mesh to a converged one, since HSE06's electronic permittivity changed by about that share in our tests. Uncorrected, the mean electronic permittivity is 3.03.", "The remaining notes are on the crystal's structure and ground state.", "The crystal lies 17 meV per atom above another structure of this formula, one built by analogy with a form of Ca₃SiO₄Cl₂, in space group P2_1/c."]}, "run_times": {"this_property": ["HSE06 single point (20 atoms, 8 k-points): 13 s on 16 vCPUs (AMD EPYC).", "HSE06 DFPT permittivity and Born charges with their ground state (20 atoms, 8 k-points): 10 min on 16 vCPUs (AMD EPYC).", "r²SCAN DFPT permittivity and Born charges with their ground state (20 atoms, 8 k-points): 51 s on 16 vCPUs (AMD EPYC).", "r²SCAN DFPT permittivity and Born charges with their ground state (20 atoms, 36 k-points, further k-points of its own for the field's response): 30 s on 16 vCPUs (AMD EPYC).", "Together these used 3.2 vCPU-hours."]}}